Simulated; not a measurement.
{"formula": "NiPd4Al5", "space_group": "P4/mmm", "property": "orbital make-up of the electronic states", "method": {"name": "r²SCAN, with Löwdin's projections of the states", "program": "our DFT code", "known_error": "In our tests on 61 crystals, our DFT code and VASP agreed within 0.05 eV on a centre and 1 point on a share nine times in ten, but another choice of orbitals often changes a share by 10 to 60% of itself, and typically moves a centre by 0.1 eV, or by 0.3 for an early metal's d and 0.7 for a metal's p."}, "notes": ["Our DFT code projects the states on free atoms' orbitals, made orthogonal by Löwdin's method, and our own script averages over energy, so counts and shares are approximate.", "A shell's centre is the mean energy of the middle 80% of its filled states, over all its element's atoms, and its marks are the means around their 10% and 90% points. Its count includes its share of the bonds, so a formally empty shell has one too.", "Energies are from the Fermi level, and states are counted down to −12 eV, or −17 for Al 3p. A shell may have gaps between its marks, so its centre is a mean and needn't be a level. Weight in a distant band can pull a mark far out, and the centre too.", "Densities of states are of both spins, and are converged to about 5%, except beside narrow peaks and in dips. Those at the Fermi level are averaged over about 0.1 eV, so beside a steep edge they take in its tail.", "The rest of the states lies in shells that aren't named, such as most elements' outer s, or in no orbital, as between the atoms. Most metals' empty p shells aren't projected on, so their neighbours' counts and shares take in part of that weight."], "values": {"filled_shells": {"Ni 3d": {"electrons_per_atom": 9.0, "centre_eV": -2.21, "lower_mark_eV": -3.8, "upper_mark_eV": -0.9}, "Pd 4d": {"electrons_per_atom": 9.4, "centre_eV": -4.19, "lower_mark_eV": -6.1, "upper_mark_eV": -2.3}, "Al 3p": {"electrons_per_atom": 2.2, "centre_eV": -4.39, "lower_mark_eV": -8.1, "upper_mark_eV": -0.7}}, "states_at_the_fermi_level_per_eV_per_atom": 0.31, "mean_states_per_eV_per_atom_in_ranges_from_the_fermi_level": {"−1.5 to 0 eV": 0.41, "−0.3 to 0 eV": 0.36, "0 to 0.3 eV": 0.3, "0 to 1.5 eV": 0.23}, "shares_at_the_fermi_level_percent": {"Al 3p": 43, "Pd 4d": 25, "Ni 3d": 15, "the rest": 17}, "states_at_the_fermi_level_per_eV_per_atom_of_its_element": {"Ni 3d": 0.47, "Pd 4d": 0.19, "Al 3p": 0.27}}, "structure": {"cell": {"a": 3.003, "c": 15.222}, "sites": [["Ni", "1a", 0, 0, 0], ["Pd", "2g", 0, 0, 0.1925], ["Pd", "2g", 0, 0, 0.3969], ["Al", "1d", 0.5, 0.5, 0.5], ["Al", "2h", 0.5, 0.5, 0.0894], ["Al", "2h", 0.5, 0.5, 0.295]], "relaxed_in": "r²SCAN", "starting_structure": "a calculated one from the Alexandria database"}, "ground_state": {"method": "r²SCAN", "program": "our DFT code", "energy_above_hull_meV_per_atom": 37, "magnetic_order": "none"}, "notes_on_the_results": {"notes": ["Within 1.5 eV of the Fermi level the density of states, per eV and atom and averaged over about 0.1 eV, is highest (0.59) at −0.85 eV. It stays above half of that from −1.23 to +0.18 eV. Within 1.5 eV of the Fermi level it is lowest (0.18) at the upper end of that range."]}, "run_times": {"this_property": ["Our DFT code, r²SCAN single point with density of states (10 atoms, 432 k-points, 2,420-point k-mesh for the density of states): 12 s on 16 vCPUs (AMD EPYC)."]}}